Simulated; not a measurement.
{"formula": "Ra2ScNpO6", "space_group": "Fm-3m", "property": "refractive index and optical absorption", "method": {"name": "r²SCAN by independent particles, moved to HSE06's gap, without excitons, local fields, phonons or spin–orbit coupling", "program": "dft", "known_error": "We have no test on magnets, and in our tests on 54 other crystals with direct gaps over 1.2 eV, it missed the refractive index measured below the gap by 3% on average."}, "notes": ["Spin–orbit coupling, which is left out, splits a partly filled f shell, and may change the gap and this spectrum markedly.", "The onsets share the error of HSE06's gap. We have no test on such magnets, and in our tests on four magnetic dioxides of actinides HSE06 missed the measured gap by 0.3 eV on average.", "The remaining notes are on the crystal's structure and ground state.", "Nearly all the compounds of Ra from which the hull is built are copies of like elements' compounds, so a missing competing phase is likelier than usual.", "A partly filled 5f shell has several states in r²SCAN, and a calculation can end in one that is up to 0.1 eV per atom above the lowest, with another gap and another ranking of the magnetic orders.", "The ground state's moments on neptunium are the spins alone, without the orbital moments that spin–orbit coupling brings. The real moments on neptunium, and their order, may be quite different, or they may vanish.", "r²SCAN puts the filled 5f levels of neptunium too high and the empty ones too low, so the real gap may be much wider than r²SCAN's, as it was by 1.5 to 2 eV in our tests of three dioxides.", "With spin–orbit coupling a gap in r²SCAN is usually too narrow, so it needn't be nearer the real one than the gap without.", "r²SCAN can choose the wrong magnetic order, or give one to a crystal that really has none."], "caution": "Some of these results are doubtful; see the notes after them.", "structure": {"cell": {"a": 8.572}, "sites": [["Ra", "8c", 0.25, 0.25, 0.25], ["Sc", "4a", 0, 0, 0], ["Np", "4b", 0.5, 0.5, 0.5], ["O", "24e", 0.2491, 0, 0]], "relaxed_in": "r²SCAN", "starting_structure": "a guess, made by putting other elements into another crystal's structure, with its cell estimated from like compounds, by learned potentials and a fit to DFT's volumes"}, "values": {"refractive_index_at_long_wavelengths": 2.04, "electronic_permittivity": 4.15, "refractive_index_at_589_nm": 2.08, "abbe_number": 32, "onset_of_direct_absorption_at_1_per_μm_eV": 3.4, "onset_above_band_gap_eV": 0.42, "onset_of_direct_absorption_at_10_per_μm_eV": 3.5, "direct_absorption_at_589_nm_per_μm": 0, "efficiency_of_an_ideal_solar_cell_0.5_μm_thick_by_direct_absorption_percent": 1.3}, "ground_state": {"method": "r²SCAN", "program": "dft", "energy_above_hull_meV_per_atom": 0, "magnetic_order": "antiferromagnetic"}, "notes_on_the_results": {"notes": ["Every transition is moved up by 1.96 eV, which makes the least direct gap 2.99 eV, as in HSE06. That is also its band gap, to within 0.02 eV.", "The transition across r²SCAN's least direct gap is forbidden or nearly so: its Kane energy 2|p|²/m is under 0.01 eV. No transition at that point up to 3.0 eV higher has a mean Kane energy of 1 eV.", "Direct absorption that is under 1 per μm, but can still matter in a thick piece, begins at the least direct gap of 2.99 eV.", "Some polarisation reaches 1 per μm at 3.39 eV, and each has done so by 3.66 eV. But they don't all reach it at once until 4.55 eV.", "Up to 10 eV, the mean ε₂, smoothed by 0.1 eV, has peaks of 0.54 at 3.5 eV, 2.6 at 5.6 eV, 3.0 at 7.0 eV and 4.6 at 8.6 eV.", "Sunlight (AM1.5G) offers 2.0 mA/cm² above the band gap of 2.98 eV, of which a film 500 nm thick on a mirror, with no reflection at its front, absorbs 0.5. With only the radiative loss of a perfect absorber with that gap, a film's efficiency would be 1.3%. That is as uncertain as the absorption near the edge.", "The shift exceeds the gap that it corrects, so the strength of the absorption near the edge is uncertain. Where that absorption is strong, the index is uncertain too, even at long wavelengths. In a magnet one shift for all transitions is crude, and those within an ion's own shell, which colour many such crystals, are missing. Its magnetic order, with its orbitals, has less symmetry than the given structure, and so adds to any difference between polarisations. Domains, or warmth, would average that part out. With Np, spin–orbit coupling could lower the edge by anything from almost nothing to about 1.2 eV, and no value from this spectrum is corrected for that. If p, d or f levels of Np form a band edge, spin–orbit coupling mixes them, which can brighten a weak or forbidden transition, though not one that parity forbids, and can shrink the spread between polarisations. r²SCAN misplaces the f levels of Np, so the transitions from or to them are unreliable.", "The order of its spins splits polarisations that the given structure makes alike, so the spread of the onsets is unsure, and the birefringence may owe something to that order.", "The remaining notes are on the crystal's structure and ground state.", "In its magnetic order, a distortion strains the crystal by up to 0.4%, which is averaged out in the structure that is given."]}, "run_times": {"this_property": ["HSE06 single point with band energies, 2 runs (20 atoms, 16 k-points, bands at 3 k-points, spin-polarised): 4.3 to 8.1 min each on 32 vCPUs (Intel Xeon).", "PBEsol+U single point, 2 runs (20 atoms, 16 k-points, spin-polarised): 23 to 26 s each on 4 vCPUs (Intel Xeon).", "PBEsol+U search for the lowest filling of the orbitals (20 atoms, 16 k-points, spin-polarised, light settings): 4.9 min on 4 vCPUs (Intel Xeon).", "r²SCAN single point with independent-particle optics, 2 runs (20 atoms, 108 k-points, spin-polarised): 24 s (1 k-point for the optics, 81 empty bands) and 17 min (119 empty bands, k·p interpolation between the k-points) on 16 vCPUs.", "Together these used 12 vCPU-hours."]}}